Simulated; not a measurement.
{"formula": "MnFe2", "space_group": "C2/m", "property": "plasma frequency and Fermi velocity", "method": {"name": "r²SCAN", "program": "The DFT code and BoltzTraP2 26.3.1", "known_error": "In our tests on 28 metals, its plasma frequencies missed the measured ones by 13% in the median and were mostly too high, most of all in the magnets Fe and FeSn, at 1.7 and 2.6 times the measured."}, "notes": ["BoltzTraP2 interpolated the bands from 1003 irreducible k-points. The sums over the Fermi surface are at 300 K, without spin–orbit coupling. The plasma frequency is Drude's, unscreened. All electrons are taken to have one mean free path λ, which isn't calculated. Correlations that make electrons heavier are left out.", "These are the figures of the magnetic order that is given, and can change much with that order.", "The remaining notes are on the crystal's structure and ground state.", "r²SCAN puts the magnetic metals Cr, Fe and Co too low in energy beside many of their compounds, so one that has been made can seem unstable, most of all where that element is among its competing phases.", "r²SCAN can give a metal moments that are too large, or that the real one lacks, and can choose the wrong order.", "r²SCAN's large moments on Mn made several metals' volumes over 5% too large in our tests."], "caution": "The crystal's structure or ground state is in some doubt; see the notes after the results.", "structure": {"cell": {"a": 9.066, "b": 2.895, "c": 5.962, "beta": 109.28}, "sites": [["Mn", "4i", 0.3284, 0, 0.168], ["Fe", "2a", 0, 0, 0], ["Fe", "2c", 0, 0, 0.5], ["Fe", "4i", 0.3443, 0, 0.6688]], "relaxed_in": "r²SCAN", "starting_structure": "a calculated one from the Alexandria database"}, "values": {"plasma_frequency_eV": 2.67, "rms_fermi_velocity_1e5_m_per_s": 2.42, "resistivity_times_mean_free_path_1e-16_ohm_m2": 19.1, "lowest_plasma_frequency_eV": 1.52, "highest_plasma_frequency_eV": 3.36, "resistivity_times_mean_free_path_along_best_axis_1e-16_ohm_m2": 12.4, "resistivity_times_mean_free_path_along_worst_axis_1e-16_ohm_m2": 47.6}, "ground_state": {"method": "r²SCAN", "program": "dft", "energy_above_hull_meV_per_atom": 98, "magnetic_order": "antiferromagnetic"}, "notes_on_the_results": {"notes": ["The plasma frequency is 3.36 eV along b, 2.80 at 2° from c and 1.52 at 2° from the normal to the bc plane, with a root mean square of 2.67.", "The resistivity times λ is 12.4 × 10⁻¹⁶ Ω m² along b, 18.0 at 2° from c and 47.6 at 2° from the normal to the bc plane, with a harmonic mean of 19.1.", "The remaining notes are on the crystal's structure and ground state.", "The crystal's relaxation moved far from the starting structure.", "The crystal's relaxation began in space group Cm with 6 atoms in the primitive cell, and ended within 0.03 Å of the higher symmetry of space group C2/m."]}, "run_times": {"this_property": ["r²SCAN single point with band energies, 7 runs (12 atoms, 576 k-points, spin-polarised): from 20 s to 40 s (both of those: bands at 334 k-points) on 16 vCPUs (AMD EPYC), summing to 3.4 min.", "BoltzTraP2, band interpolation and Boltzmann transport, 3 runs (12 atoms, 20 bands): from 8 s (140 irreducible k-points) to 13 s (1,003 irreducible k-points) on 4 vCPUs (AMD EPYC), summing to 29 s.", "Together these used 56 vCPU-minutes."]}}